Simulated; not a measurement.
{"formula": "Ba7Al4Sn9", "space_group": "Fmm2", "property": "relaxed structure and formation energy", "method": {"name": "r²SCAN", "program": "dft", "known_error": "On alloys and other crystals with few anions or none in our tests, it missed measured formation enthalpies by 0.05 eV per atom and volumes by 1.5% on average. Its competing phases and elements may have used any of our builds. Put on one zero, their energies agreed within 0.13 meV per atom in nine of ten, but about one magnetic run in fifty ended in another state."}, "notes": ["A learned potential took the relaxation's first steps, and DFT finished it. No distortion of lower symmetry was looked for, except any that an order of spins or orbitals brings, so the crystal may be unstable against one.", "The values with spin–orbit coupling rest on a further run, with no atom moved. All the others leave it out.", "The hull is built from a list of measured and predicted phases of these elements, in the same method. Most of those were relaxed by a learned potential and then loosely by DFT, which in a few left the potential's cell as it was.", "The states at the Fermi level are averaged over about 0.1 eV.", "A label such as Ba1 counts that element's sites, in the structure's order.", "The formation energy is relative to bcc Ba, fcc Al and grey Sn.", "Our list of phases has no other structure of this formula, so none was compared.", "r²SCAN puts grey tin, the reference for Sn, about 0.1 eV per atom too far below white tin, the metal (against the real difference in Mehl et al., arXiv:2010.07168). So a metal's formation energy can be about 0.1 eV too high for each Sn atom, as our fit to measured intermetallics also finds, with a wide scatter. That changes its energy above the hull only where elemental Sn is a competing phase."], "structure": {"cell": {"a": 10.708, "b": 27.691, "c": 9.283}, "sites": [["Ba", "4a", 0, 0, 0], ["Ba", "8b", 0.25, 0.25, 0.0973], ["Ba", "16e", 0.2265, 0.1038, 0.3532], ["Al", "8c", 0, 0.0584, 0.6417], ["Al", "8c", 0, 0.2008, 0.8581], ["Sn", "4a", 0, 0, 0.3922], ["Sn", "8c", 0, 0.1404, 0.0788], ["Sn", "8c", 0, 0.1538, 0.6136], ["Sn", "8c", 0, 0.2035, 0.338], ["Sn", "8d", 0.2038, 0, 0.6345]], "relaxed_in": "r²SCAN", "before_relaxation": {"source": "a guess, made by putting other elements into another crystal's structure, and relaxing or resizing it with learned potentials", "space_group": "Fmm2", "cell": {"a": 10.729, "b": 27.68, "c": 9.305}, "sites": [["Ba", "4a", 0, 0, 0], ["Ba", "8b", 0.25, 0.25, 0.101], ["Ba", "16e", 0.2294, 0.1045, 0.3562], ["Al", "8c", 0, 0.0591, 0.6444], ["Al", "8c", 0, 0.2009, 0.862], ["Sn", "4a", 0, 0, 0.3963], ["Sn", "8c", 0, 0.1416, 0.0842], ["Sn", "8c", 0, 0.1548, 0.6156], ["Sn", "8c", 0, 0.2039, 0.3422], ["Sn", "8d", 0.203, 0, 0.635]]}}, "values": {"formation_energy_eV_per_atom": -0.635, "energy_above_hull_meV_per_atom": 9, "cohesive_energy_eV_per_atom": 3.53, "band_gap_eV": 0.0, "states_at_fermi_level_per_eV_per_atom": 0.4, "unenhanced_sommerfeld_coefficient_mJ_per_K2_per_mol_of_atoms": 0.94, "density_g_per_cm3": 5.16, "volume_Å3_per_atom": 34.41, "magnetic_order": "none", "formation_energy_with_spin_orbit_eV_per_atom": -0.637, "band_gap_with_spin_orbit_eV": 0.0, "states_at_fermi_level_with_spin_orbit_per_eV_per_atom": 0.4, "dimensions_of_bonding": 3, "is_polar": true, "nearest_neighbours_Å": {"Al–Sn": 2.62, "Ba–Sn": 3.41}, "neighbours": {"Ba1": "7 Sn at 3.41 to 4.03 Å, 2 Al at 3.70 Å and 4 Ba at 4.32 Å", "Ba2": "8 Sn at 3.72 to 4.05 Å and 4 Al (2 at 3.74 and 2 at 3.86 Å)", "Ba3": "8 Sn at 3.60 to 3.93 Å, 3 Al (1 at 3.74, 1 at 3.83 and 1 at 3.97 Å) and 1 Ba at 4.32 Å", "Al1": "4 Sn (1 at 2.65, 2 at 2.72 and 1 at 2.83 Å), 1 Al at 3.24 Å and 5 Ba (1 at 3.70, 2 at 3.74 and 2 at 3.83 Å)", "Al2": "3 Sn (1 at 2.62, 1 at 2.64 and 1 at 2.66 Å) and 6 Ba (2 at 3.74, 2 at 3.86 and 2 at 3.97 Å)", "Sn1": "2 Al at 2.83 Å (70° apart), 2 Sn at 3.13 Å and 5 Ba (1 at 3.64 and 4 at 3.78 Å)", "Sn2": "1 Al at 2.64 Å, 1 Sn at 2.97 Å (Al–Sn–Sn 105°) and 7 Ba at 3.66 to 4.05 Å", "Sn3": "2 Al at 2.62 and 2.65 Å, 1 Sn at 2.90 Å and 6 Ba (2 at 3.69, 2 at 3.78 and 2 at 3.93 Å)", "Sn4": "1 Al at 2.66 Å, 2 Sn at 2.90 and 2.97 Å and 6 Ba (2 at 3.68, 2 at 3.72 and 2 at 3.82 Å)", "Sn5": "2 Al at 2.72 Å (73° apart), 1 Sn at 3.13 Å and 6 Ba at 3.41 to 4.03 Å [1 more Sn at 3.97 Å]"}, "lowest_mixture_of_other_formulas": [{"formula": "Ba3Al2Sn4", "space_group": "C2/m", "share_of_atoms": 0.9, "formation_energy_eV_per_atom": -0.622, "structure_is_from": "OQMD"}, {"formula": "BaSn", "space_group": "Cmcm", "share_of_atoms": 0.1, "formation_energy_eV_per_atom": -0.846, "structure_is_from": "the Materials Project"}], "energy_above_that_mixture_meV_per_atom": 9}, "notes_on_the_results": {"notes": ["The relaxed crystal is itself among the listed phases, one built by analogy with a form of Ba₇Al₄Ge₉.", "No lower state came from starting with parallel or opposed spins."]}, "run_times": {"relaxation_and_ground_state": ["The learned potential PET-MAD, first guess at the structure, which DFT may not use (20 atoms): 13 s on 4 vCPUs (Intel Xeon).", "r²SCAN single point, 2 runs (20 atoms): 17 s (48 k-points, light settings) and 52 s (25 k-points, spin-polarised) on 4 vCPUs (AMD EPYC).", "r²SCAN single point, 8 runs (20 atoms): from 22 s (48 k-points, spin-polarised, light settings) to 38 s (135 k-points) on 16 vCPUs (Intel Xeon), summing to 3.8 min.", "r²SCAN relaxation (20 atoms, 64 k-points, 7 steps): 93 s on 16 vCPUs (Intel Xeon).", "r²SCAN single point with band energies (20 atoms, 72 k-points, bands at 69 k-points): 52 s on 16 vCPUs (Intel Xeon).", "r²SCAN single point with density of states (20 atoms, 32 k-points, 256-point k-mesh for the density of states): 36 s on 16 vCPUs (Intel Xeon).", "r²SCAN+SOC single point with density of states (20 atoms, 32 k-points, 256-point k-mesh for the density of states): 83 s on 16 vCPUs (Intel Xeon).", "Together these used 2.3 vCPU-hours."]}}